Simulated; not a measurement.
{"formula": "La3Au8In3", "space_group": "Immm", "property": "Bader charges", "method": {"name": "r²SCAN, with Bader's analysis of the density", "program": "our DFT code", "known_error": "In our tests on over 100 crystals, our DFT code's and VASP's mean charges of an element differed by 0.01 e in the median, and by about 0.3 e at most, in perchlorates, where our DFT code's match a calculation with all the electrons."}, "notes": ["Sites are numbered by element in the order of the structure's list, and are given only where an element's atoms differ by 0.05 e or more.", "A Bader charge is not an oxidation state: in a salt it's usually smaller, and in an alloy it also counts how the atoms share the space.", "Our own script averages the atoms' charges, and gives any maximum of the density on a bond between two like atoms of a non-metal or metalloid to those atoms.", "Electrons between the atoms, as in an electride, count as an atom's unless the density has a maximum there.", "The values leave out spin–orbit coupling."], "values": {"mean_charges_e": {"La": 1.7, "Au": -0.76, "In": 0.33}, "charges_of_unlike_sites_e": {"In1": 0.24, "In2": 0.38}, "mean_basin_volumes_Å3": {"La": 22.3, "Au": 24.1, "In": 20.4}}, "structure": {"cell": {"a": 4.617, "b": 9.983, "c": 13.918}, "sites": [["La", "2a", 0, 0, 0], ["La", "4i", 0, 0, 0.2926], ["Au", "8l", 0, 0.2908, 0.1367], ["Au", "8l", 0, 0.364, 0.3378], ["In", "2d", 0.5, 0, 0.5], ["In", "4h", 0, 0.2068, 0.5]], "relaxed_in": "r²SCAN", "starting_structure": "a calculated one from the Alexandria database"}, "ground_state": {"method": "r²SCAN", "program": "our DFT code", "energy_above_hull_meV_per_atom": 54, "magnetic_order": "none"}, "run_times": {"this_property": ["Our DFT code, r²SCAN single point with Bader charges (14 atoms, 288 k-points): 19 s on 16 vCPUs (Intel Xeon)."]}}